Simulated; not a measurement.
{"formula": "NiMoO4", "space_group": "C2/m", "property": "surface energy and band edges", "of": {"face": "(1 1 -1)", "termination": "2 O, with O at 0.14 Å beneath it as cut"}, "method": {"name": "r²SCAN+U (U = 2.4 eV on Ni and 2.7 eV on Mo) on a slab, with HSE06 for the band edges that are marked so", "program": "dft", "known_error": "Magnets with a gap are untested, and on ten faces of other crystals ionisation energies were on average 0.8 eV too low in r²SCAN and 0.4 eV off in HSE06, and up to 1.7 and 1.1 too low. No slab in those tests had a U."}, "notes": ["The slab was started in the crystal's magnetic order, and no other was tried at the face.", "The band edges are the crystal's own, and leave out the face's states in the gap.", "The moments are sizes, for each element's outermost atoms, however deep those lie. Each is within a sphere whose radius is about 0.4 of its atom's shortest bond, so a change in that bond at the face changes the value by that alone.", "The cut breaks 14.9 Ni–O (1.99 to 2.10 Å) bonds per nm², for the two new faces together.", "With a U, the d or f electrons at a face may have several states, and no other was sought.", "The slab is bare and stoichiometric. A learned potential (PET-OMat) chose its cut and starting positions, from which r²SCAN+U relaxed it, with its middle held. A reconstruction may have been missed.", "The remaining notes are on the crystal's structure and ground state.", "In our tests on oxides of divalent Mn or Ni, the gap in r²SCAN with a U was mostly too narrow, by up to 1.8 eV.", "r²SCAN+U can choose the wrong magnetic order, or give one to a crystal that really has none."], "caution": "The crystal's structure or ground state is in some doubt; see the notes after the results.", "structure": {"cell": {"a": 9.611, "b": 8.794, "c": 7.649, "beta": 114.04}, "sites": [["Ni", "4g", 0, 0.1856, 0], ["Ni", "4i", 0.1852, 0, 0.3426], ["Mo", "4h", 0, 0.2188, 0.5], ["Mo", "4i", 0.2194, 0, 0.8619], ["O", "4i", 0.1504, 0, 0.0604], ["O", "4i", 0.1529, 0, 0.5888], ["O", "8j", 0.0012, 0.1514, 0.7368], ["O", "8j", 0.1559, 0.3381, 0.5793], ["O", "8j", 0.1612, 0.3443, 0.0783]], "relaxed_in": "r²SCAN+U (U = 2.4 eV on Ni and 2.7 eV on Mo)", "starting_structure": "a calculated one from the Materials Project", "slab": {"atoms": 72, "thickness_A": 16.5, "surface_cell": {"a": 6.51, "b": 8.43, "gamma": 101.8}}}, "values": {"surface_energy_J_per_m2": 0.88, "ionisation_energy_eV": 7.09, "electron_affinity_eV": 3.96, "ionisation_energy_hse06_eV": 7.75, "electron_affinity_hse06_eV": 3.69, "gap_at_face_eV": 2.58, "empty_surface_states_below_conduction_bottom_eV": 0.55, "tensile_surface_stress_averaged_over_directions_N_per_m": 0.8, "outer_atoms_move_out_from_slab_middle_A": {"O": -0.07}, "moment_within_spheres_of_topmost_atoms_μB": {"Ni": 1.61}, "their_moment_within_spheres_in_the_crystal_μB": {"Ni": 1.69}}, "ground_state": {"method": "r²SCAN+U", "program": "dft", "energy_above_hull_meV_per_atom": 0, "magnetic_order": "ferromagnetic", "kind_of_order_is_decided_in_this_method": false}, "notes_on_the_results": {"notes": ["Another cut of this face gives 0.9 J/m².", "The remaining notes are on the crystal's structure and ground state.", "The magnetic order is undecided, since the lowest states are too close to rank with confidence.", "The gap depends on the order: in r²SCAN+U and on the same k-points, another state, with opposed spins and no net moment, has a gap that is 0.14 eV wider."]}, "run_times": {"this_property": ["The learned potential PET-OMat, first guess at the structure, which DFT may not use (24 atoms): 13 s on 4 vCPUs (AMD EPYC).", "The learned potential PET-OMat, screening and relaxations of candidate slabs, 4 runs: from 3.0 min (at most 96 atoms, 1 face) to 12 min (at most 96 atoms, 12 faces) on 16 vCPUs (AMD EPYC), summing to 28 min.", "r²SCAN+U relaxation in a fixed cell, 10 runs (spin-polarised, cell with vacuum): from 30 s (48 atoms, 9 k-points, 5 steps) to 2.5 min (72 atoms, 9 k-points, 9 steps) on 16 vCPUs (AMD EPYC), summing to 9.3 min.", "r²SCAN+U single point, 19 runs (spin-polarised): from 8 s (24 atoms, 48 k-points) to 99 s (72 atoms, 16 k-points, cell with vacuum) on 16 vCPUs (AMD EPYC), summing to 13 min.", "r²SCAN+U single point with band energies, 5 runs (72 atoms, spin-polarised, cell with vacuum): from 91 s (12 k-points, bands at 20 k-points) to 3.1 min (16 k-points, bands at 13 k-points) on 16 vCPUs (AMD EPYC), summing to 10 min.", "r²SCAN+U single point with band energies, 2 runs (24 atoms, bands at 1 k-point, spin-polarised): 13 s (18 k-points) and 17 s (32 k-points) on 4 vCPUs (AMD EPYC).", "HSE06 single point with band energies (24 atoms, 18 k-points, bands at 5 k-points, spin-polarised): 57 s on 16 vCPUs (AMD EPYC).", "HSE06 single point, 5 runs (48 atoms, 4 k-points, spin-polarised, cell with vacuum): 26 to 36 min each on 16 vCPUs (AMD EPYC), summing to 2.6 h.", "Together these used 58 vCPU-hours.", "These runs were for 5 cuts of its faces together."]}}